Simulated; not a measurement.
{"formula": "Dy3CuSiS7", "space_group": "P6_3", "property": "effective masses", "method": {"name": "r²SCAN without spin–orbit coupling or phonons, as the bare bands' conductivity masses, averaged over each edge's carriers at 300 K", "program": "Our DFT code and BoltzTraP2 26.3.1", "known_error": "We have no test with 4f electrons in the core, and in our tests against HSE06 with spin–orbit coupling, r²SCAN's mean masses were 8% off for the electrons of 12 semiconductors and 13% off for the holes of nine, which were mostly too light."}, "notes": ["A carrier's mass is the harmonic mean over directions.", "The distance to the next band is the least at one k-point, among the states within 0.1 eV of the edge.", "Real 4f levels, which are left out, can lie within the gap, and then take the place of a band edge.", "Coordinates of k are in the reciprocal axes of the conventional cell.", "The remaining notes are on the crystal's structure and ground state.", "Dy is calculated as trivalent, with its 4f electrons held in the core, so their moment and levels are left out. Its PAW file is pslibrary's, regenerated with an added f projector that was set by agreement with VASP.", "r²SCAN puts Cu's and Ag's filled d levels too high, so such a compound's gap is typically 0.6 to 1.1 eV too narrow, and can close."], "structure": {"cell": {"a": 9.862, "c": 5.689}, "sites": [["Dy", "6c", 0.1291, 0.3574, 0], ["Cu", "2a", 0, 0, 0.4563], ["Si", "2b", "1/3", "2/3", 0.5892], ["S", "2b", "1/3", "2/3", 0.2201], ["S", "6c", 0.0943, 0.257, 0.4721], ["S", "6c", 0.1067, 0.5833, 0.7378]], "relaxed_in": "r²SCAN", "starting_structure": "a calculated one from the Materials Project"}, "values": {"electron_mass_mₑ": 0.81, "electron_masses_by_direction_mₑ": {"in the ab plane": 0.88, "along c": 0.7}, "electron_density_of_states_mass_mₑ": 1.2, "effective_density_of_conduction_states_at_300_K_per_cm3": 3.4e+19, "conduction_bottom_at": "K", "distance_to_the_next_conduction_band_eV": 0.53, "hole_mass_mₑ": 1.4, "hole_masses_by_direction_mₑ": {"in the ab plane": 1.1, "along c": 4.2}, "hole_density_of_states_mass_mₑ": 2.3, "effective_density_of_valence_states_at_300_K_per_cm3": 9e+19, "valence_top_at": "near k = (0, 0, 0.29)", "distance_to_the_next_valence_band_eV": 0.0}, "ground_state": {"method": "r²SCAN", "program": "our DFT code", "energy_above_hull_meV_per_atom": 0, "magnetic_order_without_4f_moments": "none"}, "run_times": {"this_property": ["Our DFT code, r²SCAN single point with band energies, 5 runs (24 atoms, 36 k-points): from 17 s (bands at 25 k-points) to 79 s (bands at 320 k-points) on 16 vCPUs (AMD EPYC), summing to 4.1 min.", "Our DFT code, r²SCAN single point with band energies, 2 runs (24 atoms, 36 k-points): 25 s (bands at 6 k-points) and 31 s (bands at 1 k-point) on 4 vCPUs (AMD EPYC).", "BoltzTraP2, band interpolation and Boltzmann transport (24 atoms, 6 bands, 344 irreducible k-points): 13 s on 4 vCPUs (Intel Xeon).", "Together these used 70 vCPU-minutes."]}}